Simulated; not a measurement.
{"formula": "SrMg2Ag", "space_group": "Cmcm", "property": "vacancy", "of": {"defect": "Ag vacancy", "charge": 0}, "method": {"name": "r²SCAN supercell, relaxed in a fixed cell", "program": "dft", "known_error": "In 25 pure metals the vacancy's energy was 0.3 eV from the measured one on average and up to 1.1 eV off; no alloy or metallic compound was checked, and of magnetic compounds only two oxides, whose O vacancies were 0.3 and 0.9 eV too high."}, "notes": ["It is in a supercell of 48 atoms that repeats every 11.3 Å.", "In the compound the chemical potential of Ag is at most its element's, and wherever it is lower, the vacancy costs less by as much."], "structure": {"cell": {"a": 4.519, "b": 11.272, "c": 8.503}, "sites": [["Sr", "4c", 0, 0.0536, 0.25], ["Mg", "8f", 0, 0.3395, 0.0579], ["Ag", "4c", 0, 0.7707, 0.25]], "relaxed_in": "r²SCAN", "starting_structure": "a calculated one from the Materials Cloud three-dimensional crystals database, as copied in the data set Massive Atomic Diversity"}, "values": {"formation_energy_with_its_atom_put_in_its_element_eV": 1.1, "the_same_with_no_atom_moved_eV": 1.12, "element_as": "fcc Ag (space group Fm-3m)", "change_of_net_moment_muB": 0.0}, "ground_state": {"method": "r²SCAN", "program": "dft", "energy_above_hull_meV_per_atom": 0, "magnetic_order": "none"}, "notes_on_the_results": {"notes": ["Relaxing moves the nearest atoms: 6 Mg by 0.03 Å outwards on average; 3 Sr by 0.04 Å inwards on average.", "A learned potential (PET-OMat) gave DFT its first guess, and found no other low minimum by pushing the atoms around this vacancy."]}, "run_times": {"this_property": ["The learned potential PET-OMat, relaxations of a supercell with a vacancy (47 atoms, 1 defect position): 35 s on 16 vCPUs (AMD EPYC).", "r²SCAN relaxation in a fixed cell, 2 runs (16 k-points, 3 steps): 27 s (48 atoms) and 34 s (47 atoms) on 16 vCPUs (AMD EPYC).", "r²SCAN single point, 5 runs: from 11 s (8 atoms, 750 k-points) to 2.3 min (47 atoms, 5×5×5 k-mesh) on 16 vCPUs, summing to 5.5 min.", "r²SCAN single point (8 atoms, 96 k-points): 7 s on 4 vCPUs (AMD EPYC).", "Together these used 1.9 vCPU-hours.", "Its runs, timed or not, include those on the perfect crystal, but not any shared ones behind its element's energy."]}}